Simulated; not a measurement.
{"formula": "Na3PdAs3", "space_group": "C2/m", "property": "plasma frequency and Fermi velocity", "method": {"name": "r²SCAN", "program": "The DFT code and BoltzTraP2 26.3.1", "known_error": "In our tests on 28 metals, its plasma frequencies missed the measured ones by 13% in the median and were mostly too high, most of all in the magnets Fe and FeSn, at 1.7 and 2.6 times the measured."}, "notes": ["BoltzTraP2 interpolated the bands from 614 irreducible k-points. The sums over the Fermi surface are at 300 K, without spin–orbit coupling. The plasma frequency is Drude's, unscreened. All electrons are taken to have one mean free path λ, which isn't calculated. Correlations that make electrons heavier are left out."], "structure": {"cell": {"a": 10.569, "b": 4.431, "c": 13.506, "beta": 110.82}, "sites": [["Na", "4i", 0.0225, 0, 0.3722], ["Na", "4i", 0.1016, 0, 0.9189], ["Na", "4i", 0.2441, 0, 0.2279], ["Pd", "4i", 0.2532, 0, 0.5924], ["As", "4i", 0.3756, 0, 0.4602], ["As", "4i", 0.3929, 0, 0.9235], ["As", "4i", 0.4581, 0, 0.7668]], "relaxed_in": "r²SCAN", "starting_structure": "a calculated one from the Alexandria database"}, "values": {"plasma_frequency_eV": 2.88, "rms_fermi_velocity_1e5_m_per_s": 4.7, "resistivity_times_mean_free_path_1e-16_ohm_m2": 28.8, "lowest_plasma_frequency_eV": 2.17, "highest_plasma_frequency_eV": 3.7, "resistivity_times_mean_free_path_along_best_axis_1e-16_ohm_m2": 18.5, "resistivity_times_mean_free_path_along_worst_axis_1e-16_ohm_m2": 47.2}, "ground_state": {"method": "r²SCAN", "program": "dft", "energy_above_hull_meV_per_atom": 43, "magnetic_order": "none"}, "notes_on_the_results": {"notes": ["The plasma frequency is 3.70 eV along b, 2.55 at 18° from [101] and 2.17 at 3° from [10−1], with a root mean square of 2.88. On their own k-mesh, these sums have 0.30 states per eV and atom at the Fermi level.", "The resistivity times λ is 18.5 × 10⁻¹⁶ Ω m² along b, 34.7 at 20° from [101] and 47.2 at 5° from [10−1], with a harmonic mean of 28.8."]}, "run_times": {"this_property": ["r²SCAN single point with band energies, 5 runs (14 atoms, 144 k-points): from 12 s (bands at 82 k-points) to 49 s (bands at 320 k-points) on 16 vCPUs (Intel Xeon), summing to 2.6 min.", "BoltzTraP2, band interpolation and Boltzmann transport, 3 runs (14 atoms, 6 bands): from 1 s (82 irreducible k-points) to 3 s (614 irreducible k-points) on 4 vCPUs (AMD EPYC), summing to 6 s.", "Together these used 42 vCPU-minutes."]}}